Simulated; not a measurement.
{"formula": "EuRu2As2", "space_group": "I4/mmm", "property": "magnetic ordering temperature, exchange couplings and magnons", "method": {"name": "r²SCAN+U (U = 5.4 eV on Eu) linear response, with a classical Monte Carlo", "program": "The DFT code and UppASD 6.0.2"}, "notes": ["The spins are turned slightly, with all the electrons free to relax, and the energy is mapped on E = −Σ J e·e over pairs of unit vectors, so a positive J favours parallel spins.", "The Curie–Weiss temperature is much rougher than an ordering temperature, and can have the wrong sign where couplings compete.", "A coupling's neighbours are the number of such pairs that an atom of its first site has, on average.", "The remaining notes are on the crystal's structure and ground state.", "r²SCAN puts Eu's filled 4f levels too high, which narrows the gap of a compound of divalent Eu or closes it, and its volume can be 5% too small.", "r²SCAN can choose the wrong magnetic order in a metal."], "values": {"curie_temperature_K": 22, "mean_field_temperature_K": 24, "curie_weiss_temperature_K": 24, "model_keeps_the_order": true, "magnon_bandwidth_meV": 2.3, "spin_wave_stiffness_meV_Å2": 16, "exchange_stiffness_pJ_per_m": 0.48, "mean_spins_with_what_they_induce_μB": {"Eu": 7.0}, "chief_couplings": [{"pair": "Eu–Eu", "distance_Å": 4.17, "neighbours": 4, "J_meV": 0.43}, {"pair": "Eu–Eu", "distance_Å": 5.9, "neighbours": 4, "J_meV": 0.16}, {"pair": "Eu–Eu", "distance_Å": 6.15, "neighbours": 8, "J_meV": 0.23}, {"pair": "Eu–Eu", "distance_Å": 8.34, "neighbours": 4, "J_meV": -0.11}, {"pair": "Eu–Eu", "distance_Å": 8.53, "neighbours": 16, "J_meV": 0.05}, {"pair": "Eu–Eu", "distance_Å": 9.33, "neighbours": 8, "J_meV": 0.06}]}, "structure": {"cell": {"a": 4.172, "c": 10.804}, "sites": [["Eu", "2a", 0, 0, 0], ["Ru", "4d", 0, 0.5, 0.25], ["As", "4e", 0, 0, 0.3627]], "relaxed_in": "r²SCAN", "starting_structure": "a calculated one from the Materials Project"}, "measured": ["The measured magnetic order of its Eu atoms is ferromagnetic, by magnetisation measurements, at low temperature (Jiao et al., Journal of Superconductivity and Novel Magnetism, 2012).", "The measured Curie temperature of its Eu atoms is 17.3 K, by magnetisation measurements (Jiao et al., Journal of Superconductivity and Novel Magnetism, 2012).", "A real order can be non-collinear, or repeat over a longer distance than any of the few arrangements that are calculated."], "ground_state": {"method": "r²SCAN", "program": "dft", "energy_above_hull_meV_per_atom": 0, "magnetic_order": "ferromagnetic"}, "notes_on_the_results": {"notes": ["Europium's couplings are weak, so they can be sensitive to the PAW data, to the U, and to the orbitals on which that acts, which here are orthogonalised pseudo-atomic ones.", "In this calculation it is a metal.", "All of one atom's couplings add up to: Eu +6.11 meV. The model fades them out between 12 and 24 Å, and each sum is of the faded ones, though the chief couplings are given whole.", "In the model this order is stable against every small turn, so no spiral, canting or other order lies lower.", "The magnons are from linear spin-wave theory without anisotropy. Their stiffness is the geometric mean of three principal values that run from 14 to 22 meV Å². The higher magnons would be broadened by the electrons' spin flips.", "The response is on a k-mesh of 1,125 points, with a smearing of 0.1 eV.", "A metal's distant couplings converge slowly. In our test on 142 metals of up to 16 atoms, by the force theorem, a k-mesh 1.5 times as fine, with the couplings faded out by 36 Å, changed the mean-field temperature by a median 1%. It changed those stiffnesses and magnon speeds that we would give as values by a median 3%, and one in ten by over 14%, and it reversed the order's stability against small turns in 9 of the metals."]}, "run_times": {"this_property": ["r²SCAN+U single point (5 atoms, 147 k-points, spin-polarised, light settings): 6 s on 4 vCPUs (AMD EPYC).", "r²SCAN+U single point with exchange couplings (5 atoms, 1,125 k-points, spin-polarised): 12 min on 4 vCPUs (Intel Xeon).", "UppASD, classical Heisenberg Monte Carlo temperature scan with the model's ground state and spin waves (1 spin and 308 couplings per cell, supercells of some thousands of spins): 3.1 min on 2 vCPUs (AMD EPYC).", "Together these used 56 vCPU-minutes."]}}